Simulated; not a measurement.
{"formula": "Ba3LaZn4", "space_group": "P4/mmm", "property": "magnetic ground state among collinear orders", "method": {"name": "r²SCAN", "program": "dft", "known_error": "On metals with no moment on V to Ni or in an f shell in our tests, it told rightly whether a magnet has a net moment or is an antiferromagnet in 4 of 7, gave moments to 7 of 18 that have no magnetic order, and made weak magnets' moments several times too large. Its competing phases and elements may have used any of our builds. Put on one zero, their energies agreed within 0.13 meV per atom in nine of ten, but about one magnetic run in fifty ended in another state."}, "notes": ["The moments are spins alone, and a site's is that within a sphere whose radius is about 0.4 of its atom's shortest bond."], "caution": "Some of these results are doubtful; see the notes after them.", "values": {"magnetic_order": "ferromagnetic", "kind_of_order_is_decided_in_this_method": false, "net_moment_μB_per_formula_unit": 0.26, "magnetisation_T": 0.012, "site_moments_μB": {"La": 0.1}, "spin_polarisation_at_fermi_level_percent": -2, "list_of_orders": [{"order": "parallel spins", "energy_meV_per_magnetic_atom": 0}, {"order": "no moments", "energy_meV_per_magnetic_atom": 5.6}]}, "structure": {"cell": {"a": 3.986, "c": 15.989}, "sites": [["Ba", "1a", 0, 0, 0], ["Ba", "2g", 0, 0, 0.2598], ["La", "1b", 0, 0, 0.5], ["Zn", "2h", 0.5, 0.5, 0.1268], ["Zn", "2h", 0.5, 0.5, 0.4015]], "relaxed_in": "r²SCAN", "starting_structure": "a calculated one from the Alexandria database"}, "ground_state": {"method": "r²SCAN", "program": "dft", "energy_above_hull_meV_per_atom": 55}, "notes_on_the_results": {"notes": ["By their coarse meshes of k-points, the list's energies can be several meV off.", "The polarisation is averaged over about 0.1 eV, and is negative since it favours the minority spin.", "The magnetic order is undecided, since a rougher run with opposed spins, which are slight within the atomic spheres, ended near or below parallel spins and wasn't followed up. The values are for the lowest of the other states. DFT often gives a metal weak moments that the real one lacks, so this one's may not be real.", "No state is clearly lower than this one, of those found from five collinear starts. The list's distances and energies, per La, are from rougher runs with fewer k-points, on the structure relaxed from parallel spins. With the full k-points, and relaxed only where that promised a gain, the best other state lies 8.3 meV per La higher. One rougher run, whose opposed spins are slight within the atomic spheres, ended level with parallel spins, and isn't counted among the other states. So parallel spins may lead by less or not at all."]}}